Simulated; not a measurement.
{"formula": "Ba3PS", "space_group": "P2_1/m", "property": "Bader charges", "method": {"name": "r²SCAN+rVV10, with Bader's analysis of the density", "program": "our DFT code", "known_error": "In our tests on over 100 crystals, our DFT code's and VASP's mean charges of an element differed by 0.01 e in the median, and by about 0.3 e at most, in perchlorates, where our DFT code's match a calculation with all the electrons."}, "notes": ["Sites are numbered by element in the order of the structure's list, and are given only where an element's atoms differ by 0.05 e or more.", "A Bader charge is not an oxidation state: in a salt it's usually smaller, and in an alloy it also counts how the atoms share the space.", "Our own script averages the atoms' charges, and gives any maximum of the density on a bond between two like atoms of a non-metal or metalloid to those atoms.", "Electrons between the atoms, as in an electride, count as an atom's unless the density has a maximum there.", "The remaining notes are on the crystal's structure and ground state.", "r²SCAN+rVV10 can give a metal moments that are too large, or that the real one lacks, and can choose the wrong order."], "caution": "The crystal's structure or ground state is in some doubt; see the notes after the results.", "structure": {"cell": {"a": 7.709, "b": 4.546, "c": 11.774, "beta": 101.69}, "sites": [["Ba", "2e", 0.0189, 0.25, 0.3361], ["Ba", "2e", 0.268, 0.25, 0.9934], ["Ba", "2e", 0.4537, 0.25, 0.6598], ["P", "2e", 0.6395, 0.25, 0.1697], ["S", "2e", 0.7656, 0.25, 0.5172]], "relaxed_in": "r²SCAN+rVV10", "starting_structure": "a calculated one from the Alexandria database"}, "values": {"mean_charges_e": {"Ba": 1.24, "P": -1.9, "S": -1.49}, "charges_of_unlike_sites_e": {"Ba1": 1.26, "Ba2": 1.1, "Ba3": 1.35}, "mean_basin_volumes_Å3": {"Ba": 35.9, "P": 44.4, "S": 38.3}, "electrons_outside_the_atoms_per_formula_unit": 0.32}, "ground_state": {"method": "r²SCAN+rVV10", "program": "our DFT code", "energy_above_hull_meV_per_atom": 90, "magnetic_order": "ferromagnetic", "kind_of_order_is_decided_in_this_method": false}, "notes_on_the_results": {"notes": ["The density has maxima away from the nuclei, whose 0.32 electrons per formula unit belong to no atom.", "The basins leave out 6% of the cell, where the density is under 0.001 electrons per bohr³ or belongs to no atom.", "The remaining notes are on the crystal's structure and ground state.", "The magnetic order is undecided, since a rougher run with opposed spins, which are slight within the atomic spheres, ended near or below parallel spins and wasn't followed up.", "The ground state's bands, in r²SCAN+rVV10, touch or overlap only slightly, and that functional can close a real gap."]}, "run_times": {"this_property": ["Our DFT code, r²SCAN+rVV10 single point with Bader charges (10 atoms, 252 k-points, spin-polarised): 59 s on 16 vCPUs (AMD EPYC)."]}}